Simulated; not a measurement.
{"formula": "CaTiF6", "space_group": "Fm-3m", "property": "core-level binding energy in X-ray photoemission", "of": {"line": "Ti 2p3/2"}, "method": {"name": "HSE06 without the valence electrons' spin–orbit coupling, with a core electron taken out of one atom in a supercell of 64 atoms, and the valence electrons relaxed (ΔSCF)", "program": "dft", "known_error": "In our tests without moments, this calculation in HSE06 missed 25 measured lines of B to Ti by 0.45 eV on average, mostly on the low side."}, "notes": ["The hole leaves the supercell charged. The DFT code adds 0.98 eV for its periodic images, with the electrons' permittivity of 2.0 that it gives in r²SCAN.", "Counted from the valence band's top, an energy tells as much of that top as of the atom's charge, and a spectrum that is counted from the Fermi level would lie higher.", "The energies are the calculation's own, with no measured line to set their scale. In the supercell, the DFT code's search for a lower state of the electrons was off. Satellites, vibrations and surfaces are left out.", "The remaining notes are on the crystal's structure and ground state.", "A measured crystal that otherwise matches it is reported with a distortion to a lower symmetry, which the calculated one lacks.", "The gap of a halide in r²SCAN is typically 25 to 35% too narrow, by our tests."], "values": {"binding_energy_from_the_valence_band_top_eV": 455.98, "counted_from": "the valence band's top"}, "structure": {"cell": {"a": 8.241}, "sites": [["Ca", "4a", 0, 0, 0], ["Ti", "4b", 0.5, 0.5, 0.5], ["F", "24e", 0.2731, 0, 0]], "relaxed_in": "r²SCAN", "starting_structure": "a measured one from the Crystallography Open Database"}, "ground_state": {"method": "r²SCAN", "program": "dft", "energy_above_hull_meV_per_atom": 0, "magnetic_order": "none"}, "notes_on_the_results": {"notes": ["The same calculation in plain r²SCAN gives 459.00 eV. Part of that difference is the core's own, and alike in all of the element's crystals.", "The remaining notes are on the crystal's structure and ground state.", "The crystal's relaxation began in space group R-3m with 8 atoms in the primitive cell, and ended within 0.03 Å of the higher symmetry of space group Fm-3m."]}, "run_times": {"this_property": ["HSE06 single point (8 atoms, 32 k-points): 18 s on 16 vCPUs (AMD EPYC).", "r²SCAN DFPT permittivity and Born charges with their ground state (8 atoms, 4×4×4 k-mesh): 42 s on 4 vCPUs (Intel Xeon).", "pydefect, image-charge correction: 2 s on 4 vCPUs (AMD EPYC).", "HSE06 ΔSCF core-level binding energy from a ground state and a spin-polarised core-hole run (64 atoms, 4 k-points): 6.8 min on 16 vCPUs (AMD EPYC).", "r²SCAN single point (8 atoms, 32 k-points): 2 s on 4 vCPUs (Intel Xeon).", "r²SCAN ΔSCF core-level binding energy from a ground state and a spin-polarised core-hole run (64 atoms, 4 k-points): 38 s on 16 vCPUs (AMD EPYC).", "Together these used 2.1 vCPU-hours."]}}